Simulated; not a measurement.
{"formula": "C", "space_group": "P6_3/mmc", "property": "core-level binding energy in X-ray photoemission", "of": {"line": "C 1s"}, "method": {"name": "HSE06 without the valence electrons' spin–orbit coupling, with a core electron lifted to the Fermi level on one atom in a supercell of 96 atoms, and the valence electrons relaxed (ΔSCF)", "program": "dft", "known_error": "In our tests without moments, this calculation in HSE06 missed 25 measured lines of B to Ti by 0.45 eV on average, mostly on the low side."}, "notes": ["The sites of C are numbered as the structure lists them, and a value without a site is the mean over its atoms.", "The energies are the calculation's own, with no measured line to set their scale. In the supercell, the DFT code's search for a lower state of the electrons was off. Satellites, vibrations and surfaces are left out."], "caution": "Some of these results are doubtful; see the notes after them.", "values": {"binding_energy_from_the_fermi_level_eV": 284.04, "binding_energy_from_the_fermi_level_by_site_eV": {"C1": 284.05, "C2": 284.02}, "counted_from": "the Fermi level"}, "structure": {"cell": {"a": 2.455, "c": 6.679}, "sites": [["C", "2b", 0, 0, 0.25], ["C", "2c", "1/3", "2/3", 0.25]], "relaxed_in": "r²SCAN+rVV10", "starting_structure": "a measured one from the Crystallography Open Database"}, "ground_state": {"method": "r²SCAN+rVV10", "program": "dft", "energy_above_hull_meV_per_atom": 0, "magnetic_order": "none"}, "notes_on_the_results": {"notes": ["The crystal has few states at the Fermi level, so the lifted electron may raise that level in the supercell, and the energy with it. In r²SCAN such crystals' lines lay up to 0.8 eV above those with the electron taken out.", "The same calculation in plain r²SCAN gives a mean of 284.38 eV. Part of that difference is the core's own, and alike in all of the element's crystals.", "The remaining notes are on the crystal's structure and ground state.", "The ground state's bands, in r²SCAN+rVV10, touch or overlap only slightly, and that functional can close a real gap."]}, "run_times": {"this_property": ["HSE06 single point (4 atoms, 1,152 k-points): 21 s on 16 vCPUs (AMD EPYC).", "HSE06 ΔSCF core-level binding energy from a ground state and a spin-polarised core-hole run, 2 runs (96 atoms, 48 k-points): 19 to 20 min each on 32 vCPUs (AMD EPYC).", "r²SCAN+rVV10 single point (4 atoms, 1,152 k-points): 5 s on 4 vCPUs (AMD EPYC).", "r²SCAN single point (4 atoms, 1,152 k-points): 3 s on 4 vCPUs (AMD EPYC).", "r²SCAN ΔSCF core-level binding energy from a ground state and a spin-polarised core-hole run, 2 runs (96 atoms, 48 k-points): 1.8 min each on 16 vCPUs (AMD EPYC).", "Together these used 22 vCPU-hours."]}}